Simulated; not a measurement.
{"title": "Ta dissolved in CsCl-type RuSi", "series": ["Guests in CsCl-type RuSi, between the sites", "Guests in CsCl-type RuSi, on the Ru site", "Guests in CsCl-type RuSi, on the Si site", "Ta in silicides, between the sites", "Ta in silicides, on a metal's site", "Ta in silicides, on a non-metal's site"], "method": "Plane-wave PAW DFT in our DFT code, in a neutral periodic cell of the ideal crystal, of fixed size, at 0 K, with no zero-point energy or spin–orbit coupling. The learned potential PET-OMat-S 1.0 proposed starting structures, and gives none of the values. r²SCAN relaxed them with quicker settings: a 2×2×2 k-mesh, a smearing of 0.2 eV, coarser grids, larger cores for a host's late metals, and plane waves that fade out around 390 eV. r²SCAN's energies are single points at those structures, on a 6×6×6 mesh (interpolated from a coarser one) with that cutoff at 450 eV and a search for lower electronic and magnetic states, and are extrapolated from a smearing of 0.1 eV to none. PBEsol, RPBE and optB86b-vdW gave single points on the coarse mesh, with spin only where r²SCAN has moments and with those structures stretched to each one's own lattice, and take r²SCAN's correction for the mesh. Tantalum has 13 valence electrons.", "definitions": "A solution energy is that of putting one guest atom in the crystal, and is positive where that costs energy. The guest comes from body-centred cubic Ta. A removed host atom goes to a reservoir at either of two limits. Each is where the host meets that pure element (hexagonal close-packed Ru; diamond-cubic Si) or, if that comes first, where the other element's vacancies cost nothing. Each method has its own limits, which are named as in r²SCAN. These are outer bounds, which ignore antisites, the host's other compounds and any that the guest would form. A relaxation volume is by how much the defect would swell a free crystal, from the cell's pressure. The strain energy is roughly what that swelling would take off the solution energy, and hasn't been taken off. A route's highest saddle includes the making of any vacancy, and so is its activation energy in equilibrium, along its easiest direction. Routes and sites that aren't listed aren't compared, and may be lower.", "known_errors": "These solution energies haven't been checked against measurements. Interstitials' barriers in compounds haven't been checked against measurements. In compounds, activation energies were on average 51% off the measured ones, and 9 of 10 were too high. That misses our mark for the values. In tests, a final mesh 1.6 times as dense moved 9 solution energies by 0.03 eV on average (0.9% of their size, and 0.06 eV at most). Cells of twice the size moved 15 solution energies by 0.05 eV on average (1.4% of their size, and 0.19 eV at most). VASP in our DFT code's place moved 9 solution energies by 0.01 eV on average (0.3% of their size, and 0.03 eV at most).", "doubts": ["Some of these results are doubtful; see the notes after them."], "host": {"name": "CsCl-type RuSi", "structure": "CsCl type", "space_group": "Pm-3m (221)", "r²SCAN lattice constants, Å": [2.914, 2.914, 2.914], "r²SCAN bulk modulus, GPa": 279, "supercell": "108 sites, at least 12.36 Å from their images", "formation energy, eV per atom": {"r²SCAN": -0.65, "PBEsol": -0.71, "RPBE": -0.6, "optB86b-vdW": -0.59}, "r²SCAN mean Bader charges, e": {"Ru": -0.78, "Si": 0.78}, "r²SCAN chemical potentials, in eV from the pure elements'": {"Si-rich": {"Ru": -1.3, "Si": 0.0}}}, "sites": {"on the Ru site": {"solution energy, eV": {"against pure Ru": {"r²SCAN": 1.97, "PBEsol": 1.8, "RPBE": 1.77, "optB86b-vdW": 1.7}, "Ru-rich (where Si vacancies cost nothing)": {"PBEsol": 1.29, "RPBE": 1.04, "optB86b-vdW": 1.13}, "Si-rich": {"r²SCAN": 0.67, "PBEsol": 0.37, "RPBE": 0.57, "optB86b-vdW": 0.52}}, "in r²SCAN": {"guest's nearest atoms' distances, Å": {"Si": [2.55, 2.55, 2.55, 2.56, 2.56, 2.56, 2.56, 2.56], "Ru": [3.0, 3.0, 3.0, 3.0, 3.0, 3.0]}, "guest's Bader charge, e": 0.72, "guest's Bader volume, Å³": 13.0, "guest's moment, μB": 0.0, "relaxation volume, Å³": 5.3, "those distances in the perfect crystal, Å": {"Si": [2.52, 2.52, 2.52, 2.52, 2.52, 2.52, 2.52, 2.52], "Ru": [2.91, 2.91, 2.91, 2.91, 2.91, 2.91]}, "guest's distance from the site, Å": 0.0, "largest move of a host atom, Å": 0.09, "strain energy of the fixed cell, eV": 0.02, "atoms around the guest (x y z from it, Å)": "Si 1.48 1.48 1.47; Si 1.48 -1.48 1.47; Si -1.48 -1.48 1.47; Si -1.48 1.48 1.46; Si 1.48 -1.48 -1.47; Si 1.48 1.48 -1.47; Si -1.48 -1.48 -1.47; Si -1.48 1.48 -1.47; Ru 0.00 0.00 3.00; Ru 3.00 0.00 0.00; Ru 0.00 -3.00 0.00; Ru 0.00 3.00 -0.01; Ru -3.00 0.00 -0.01; Ru 0.00 0.00 -3.00"}}, "on the Si site": {"solution energy, eV": {"against pure Si": {"r²SCAN": 0.74, "PBEsol": 1.12, "RPBE": 0.88, "optB86b-vdW": 0.86}, "Ru-rich (where Si vacancies cost nothing)": {"PBEsol": 0.2, "RPBE": 0.41, "optB86b-vdW": 0.26}, "Si-rich": {"r²SCAN": 0.74, "PBEsol": 1.12, "RPBE": 0.88, "optB86b-vdW": 0.86}}, "in r²SCAN": {"guest's nearest atoms' distances, Å": {"Ru": [2.58, 2.58, 2.58, 2.59, 2.59, 2.59, 2.59, 2.59], "Si": [2.93, 2.93, 2.93, 2.93, 2.93, 2.93]}, "guest's Bader charge, e": 1.48, "guest's Bader volume, Å³": 11.1, "guest's moment, μB": 0.0, "relaxation volume, Å³": 7.9, "those distances in the perfect crystal, Å": {"Ru": [2.52, 2.52, 2.52, 2.52, 2.52, 2.52, 2.52, 2.52], "Si": [2.91, 2.91, 2.91, 2.91, 2.91, 2.91]}, "guest's distance from the site, Å": 0.0, "largest move of a host atom, Å": 0.06, "strain energy of the fixed cell, eV": 0.04, "atoms around the guest (x y z from it, Å)": "Ru -1.49 -1.49 -1.49; Ru -1.49 -1.49 1.49; Ru -1.49 1.49 1.49; Ru 1.49 -1.49 1.49; Ru -1.49 1.49 -1.49; Ru 1.49 1.49 -1.49; Ru 1.49 1.49 1.49; Ru 1.49 -1.49 -1.49; Si 0.00 0.00 2.93; Si 0.00 0.00 -2.93; Si -2.93 0.00 0.00; Si 0.00 -2.93 0.00; Si 0.00 2.93 0.00; Si 2.93 0.00 0.00"}}, "added, as an interstitial": {"solution energy, eV": {"r²SCAN": 7.04, "PBEsol": 7.07, "RPBE": 6.37, "optB86b-vdW": 6.46}, "agreement": "r²SCAN, PBEsol, RPBE and optB86b-vdW put it from 6.37 to 7.07 eV, a spread of 10% of r²SCAN's value.", "in r²SCAN": {"form": "The guest is on a site of Si, 0.25 Å from its centre. Empty or shared site: Si (2.7 Å from the guest). An atom of Si (2.6 Å from the guest) lies off the sites, 2.16 Å from an atom of Si. An atom of Si (2.6 Å from the guest) lies off the sites, 2.16 Å from an atom of Si.", "guest's nearest atoms' distances, Å": {"Si": [2.61, 2.61, 2.82, 2.82, 3.06, 3.06, 3.08], "Ru": [2.66, 2.66, 2.66, 2.66, 2.72, 2.72, 2.72, 2.72]}, "guest's moment, μB": 0.0, "relaxation volume, Å³": 32.6, "atoms around the guest (x y z from it, Å)": "Si 0.00 1.08 2.37; Si 0.00 -1.09 2.37; Ru 1.87 1.50 1.14; Ru -1.87 1.50 1.14; Ru 1.87 -1.50 1.13; Ru -1.87 -1.50 1.14; Ru -1.50 1.47 -1.73; Ru 1.50 1.47 -1.73; Ru -1.50 -1.47 -1.73; Ru 1.50 -1.47 -1.73; Si 0.00 2.82 -0.13; Si 0.00 -2.82 -0.13; Si -3.04 0.00 -0.31; Si 3.04 0.00 -0.31; Si 0.00 0.00 -3.08", "strain energy of the fixed cell, eV": 0.69}}}, "compared": {"Ru-rich (where Si vacancies cost nothing)": {"lowest of these sites": {"r²SCAN": "Si site", "PBEsol": "Si site", "RPBE": "Si site", "optB86b-vdW": "Si site"}, "each route's highest saddle over the guest on its lowest site, or in a pair with a vacancy where that lies lower, eV": {"as an interstitial": {"r²SCAN": 9.61, "PBEsol": 9.79, "RPBE": 8.79, "optB86b-vdW": 9.08}, "by Ru vacancies": {"r²SCAN": 5.15, "PBEsol": 6.35, "RPBE": 5.19, "optB86b-vdW": 5.76}, "by Si vacancies": {"r²SCAN": 4.63, "PBEsol": 4.47, "RPBE": 4.11, "optB86b-vdW": 4.23}}, "such a pair's depth under the lowest site, with its vacancy paid for and with no clusters, eV": {"on Si sites": {"r²SCAN": 0.31, "PBEsol": 0.33, "RPBE": 0.36, "optB86b-vdW": 0.37}}, "lowest of these routes": {"r²SCAN": "by Si vacancies", "PBEsol": "by Si vacancies", "RPBE": "by Si vacancies", "optB86b-vdW": "by Si vacancies"}}, "Si-rich": {"lowest of these sites": {"r²SCAN": "Ru site", "PBEsol": "Ru site", "RPBE": "Ru site", "optB86b-vdW": "Ru site"}, "each route's highest saddle over the guest on its lowest site, eV": {"as an interstitial": {"r²SCAN": 9.1, "PBEsol": 9.28, "RPBE": 8.28, "optB86b-vdW": 8.46}, "by Ru vacancies": {"r²SCAN": 4.11, "PBEsol": 4.0, "RPBE": 3.73, "optB86b-vdW": 3.93}, "by Si vacancies": {"r²SCAN": 4.67, "PBEsol": 5.81, "RPBE": 4.53, "optB86b-vdW": 4.8}}, "lowest of these routes": {"r²SCAN": "by Ru vacancies", "PBEsol": "by Ru vacancies", "RPBE": "by Ru vacancies", "optB86b-vdW": "by Ru vacancies"}}}, "notes_on_the_results": {"doubts": ["In r²SCAN the guest and a vacancy on the Si sites still attract by 0.31 eV when 5.05 Å apart. If that comes from the cell's size, that site's solution, binding and activation energies are off by up to as much.", "The route as an interstitial has doubts, which its own record lists.", "The route by Ru vacancies has doubts, which its own record lists.", "The route by Si vacancies has doubts, which its own record lists."]}, "run_times": ["r²SCAN relaxation of the perfect supercell, in our DFT code (108 atoms): 90 s on 16 vCPUs (Intel Xeon).", "r²SCAN single points at the full cutoff, on the fine mesh with a search for lower electronic states, and on the coarse mesh, in our DFT code, 9 runs (108 to 109 atoms): 41 to 64 s each on one H100.", "single points in PBEsol, RPBE, optB86b-vdW, in our DFT code, 4 runs (108 to 109 atoms): 11 to 37 s each on one H100.", "relaxations of a reference crystal or molecule in each functional, in our DFT code, 8 runs (1 to 8 atoms): 5 to 13 s each on 8 vCPUs (AMD EPYC).", "a search for single sites' forms with the learned potential PET-OMat-S 1.0, which only proposes structures, 2 runs (108 atoms): 37 to 52 s each on 4 vCPUs (AMD EPYC, Intel Xeon).", "r²SCAN relaxations of one site, in our DFT code, 2 runs (108 atoms): 129 to 141 s each on 8 vCPUs (Intel Xeon 6975P-C).", "a search for forms and paths with the learned potential PET-OMat-S 1.0, which only proposes structures, 2 runs (109 atoms): 2,245 to 3,946 s each on 8 vCPUs (AMD EPYC).", "a stretch of the search for the lowest path, which is many r²SCAN relaxations and elastic bands, in our DFT code (109 atoms): 1,391 s on one H100."]}